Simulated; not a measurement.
{"formula": "Nb2Te3O11", "space_group": "P2_12_12", "property": "spin–orbit splittings at the band edges", "method": {"name": "r²SCAN with spin–orbit coupling", "program": "dft", "known_error": "In our tests on 11 semiconductors with no atom heavier than tellurium, r²SCAN's split-off energies were typically 5% under the measured ones (in Carrier and Wei, arXiv:cond-mat/0403409), while its gaps are usually too narrow, and its spin splittings have had only one test against measurement (Sakano et al., arXiv:1205.3005)."}, "notes": ["The bands, and so the gap, were made self-consistent with spin–orbit coupling, with no atom moved.", "Coordinates of k are in the reciprocal axes of the conventional cell.", "The remaining notes are on the crystal's structure and ground state.", "In a wide-gap oxide of Ti, V, Nb, Ta, Mo or W, the gap in r²SCAN is typically 0 to 15% below the measured edge of absorption, by our tests."], "structure": {"cell": {"a": 7.8, "b": 15.764, "c": 4.028}, "sites": [["Nb", "4c", 0.1284, 0.3983, 0.2523], ["Te", "2a", 0, 0, 0.1372], ["Te", "4c", 0.1902, 0.2032, 0.8587], ["O", "2b", 0, 0.5, 0.1959], ["O", "4c", 0.0819, 0.6722, 0.2114], ["O", "4c", 0.1366, 0.1148, 0.1597], ["O", "4c", 0.1461, 0.9563, 0.8063], ["O", "4c", 0.1485, 0.3933, 0.697], ["O", "4c", 0.2486, 0.782, 0.8123]], "relaxed_in": "r²SCAN", "starting_structure": "a measured one from the Crystallography Open Database"}, "values": {"r²SCAN_gap_without_the_coupling_eV": 3.03, "r²SCAN_gap_with_the_coupling_eV": 3.01, "valence_top_at": "near k = (0.5, 0.17, 0.5)", "conduction_bottom_at": "near k = (0.46, 0, 0)", "valence_spin_splitting_meV": 0, "conduction_spin_splitting_meV": 6, "conduction_spin_splitting_coefficient_α_eV_Å": 0.09}, "ground_state": {"method": "r²SCAN", "program": "dft", "energy_above_hull_meV_per_atom": 0, "magnetic_order": "none"}, "notes_on_the_results": {"notes": ["Without the coupling, neither edge is a threefold level that lies clear of the other bands, so no split-off energy is given.", "Spins at the valence edge: the band's two branches lie within 1 meV of each other. At the zone-boundary point k = (0.5, 0, 0.5) the level is fourfold, or nearly, so no one linear coefficient describes it.", "Spins at the conduction edge: the band's two branches lie 5.8 meV apart. The edge lies 0.034 Å⁻¹ from the zone-boundary point k = (0.5, 0, 0), where time reversal makes them meet, and 1.5 meV lower than the band there. Near that point they part by 2αk, with a linear coefficient α of 0.09 eV Å along [1 0 0] and next to nothing across it. The spins keep mostly to one axis, along [1 0 0]. Their component along it makes up 100% of their squared length, with each direction of k weighted by its splitting squared. Rashba's pattern makes up 0% of the spins' squared length, with the same weights."]}, "run_times": {"this_property": ["r²SCAN+SOC single point with band energies (32 atoms, 16 k-points, with a search for the band edges over many further k-points): 2.6 min on 16 vCPUs (AMD EPYC)."]}}